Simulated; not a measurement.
{"formula": "NaPd2Ge2", "space_group": "I4/mmm", "property": "orbital make-up of the electronic states", "method": {"name": "r²SCAN, with Löwdin's projections of the states", "program": "our DFT code", "known_error": "In our tests on 61 crystals, our DFT code and VASP agreed within 0.05 eV on a centre and 1 point on a share nine times in ten, but another choice of orbitals often changes a share by 10 to 60% of itself, and typically moves a centre by 0.1 eV, or by 0.3 for an early metal's d and 0.7 for a metal's p."}, "notes": ["Our DFT code projects the states on free atoms' orbitals, made orthogonal by Löwdin's method, and our own script averages over energy, so counts and shares are approximate.", "A shell's centre is the mean energy of the middle 80% of its filled states, over all its element's atoms, and its marks are the means around their 10% and 90% points. Its count includes its share of the bonds, so a formally empty shell has one too.", "Energies are from the Fermi level, and states are counted down to −12 eV, or −17 for Ge 4s and Ge 4p. A shell may have gaps between its marks, so its centre is a mean and needn't be a level. Weight in a distant band can pull a mark far out, and the centre too.", "Densities of states are of both spins, and are converged to about 5%, except beside narrow peaks and in dips. Those at the Fermi level are averaged over about 0.1 eV, so beside a steep edge they take in its tail.", "The rest of the states lies in shells that aren't named, such as most elements' outer s, or in no orbital, as between the atoms. Most metals' empty p shells aren't projected on, so their neighbours' counts and shares take in part of that weight."], "structure": {"cell": {"a": 4.278, "c": 10.092}, "sites": [["Na", "2a", 0, 0, 0], ["Pd", "4d", 0, 0.5, 0.25], ["Ge", "4e", 0, 0, 0.3763]], "relaxed_in": "r²SCAN", "starting_structure": "a calculated one from the Alexandria database"}, "values": {"filled_shells": {"Pd 4d": {"electrons_per_atom": 9.3, "centre_eV": -3.63, "lower_mark_eV": -5.2, "upper_mark_eV": -2.1}, "Ge 4s": {"electrons_per_atom": 1.5, "centre_eV": -8.94, "lower_mark_eV": -10.7, "upper_mark_eV": -2.3}, "Ge 4p": {"electrons_per_atom": 2.8, "centre_eV": -3.42, "lower_mark_eV": -6.2, "upper_mark_eV": -0.6}}, "states_at_the_fermi_level_per_eV_per_atom": 0.37, "mean_states_per_eV_per_atom_in_ranges_from_the_fermi_level": {"−1.5 to 0 eV": 0.41, "−0.3 to 0 eV": 0.39, "0 to 0.3 eV": 0.38, "0 to 1.5 eV": 0.38}, "shares_at_the_fermi_level_percent": {"Ge 4p": 52, "Pd 4d": 31, "Ge 4s": 5, "the rest": 12}, "states_at_the_fermi_level_per_eV_per_atom_of_its_element": {"Pd 4d": 0.28, "Ge 4s": 0.05, "Ge 4p": 0.48}}, "ground_state": {"method": "r²SCAN", "program": "our DFT code", "energy_above_hull_meV_per_atom": 4, "magnetic_order": "none"}, "notes_on_the_results": {"notes": ["Within 1.5 eV of the Fermi level the density of states, per eV and atom and averaged over about 0.1 eV, is highest (0.55) at −1.10 eV. Within 1.5 eV of the Fermi level it is lowest (0.17) at the lower end of that range."]}, "run_times": {"this_property": ["Our DFT code, r²SCAN single point with density of states (5 atoms, 9×9×9 k-mesh, 17×17×17 k-mesh for the density of states): 20 s on 4 vCPUs (AMD EPYC)."]}}